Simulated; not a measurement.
{"formula": "(H3O)(HF)3F", "space_group": "P-1", "property": "spin–orbit splittings at the band edges", "method": {"name": "r²SCAN with spin–orbit coupling", "program": "dft", "known_error": "In our tests on 11 semiconductors with no atom heavier than tellurium, r²SCAN's split-off energies were typically 5% under the measured ones (in Carrier and Wei, arXiv:cond-mat/0403409), while its gaps are usually too narrow, and its spin splittings have had only one test against measurement (Sakano et al., arXiv:1205.3005)."}, "notes": ["The bands, and so the gap, were made self-consistent with spin–orbit coupling, with no atom moved.", "The crystal has an inversion, which with time reversal keeps every level twofold, so no band's spins are split.", "Coordinates of k are in the reciprocal axes of the conventional cell.", "The remaining notes are on the crystal's structure and ground state.", "In a crystal of molecules, the gap in r²SCAN+rVV10 was typically 35 to 45% narrower than by G₀W₀ in our tests."], "values": {"r²SCAN_gap_without_the_coupling_eV": 8.29, "r²SCAN_gap_with_the_coupling_eV": 8.29, "valence_top_at": "near k = (0.21, −0.46, 0.29)", "conduction_bottom_at": "Γ", "valence_spin_splitting_meV": 0, "valence_spin_splitting_coefficient_α_eV_Å": 0, "conduction_spin_splitting_meV": 0, "conduction_spin_splitting_coefficient_α_eV_Å": 0}, "structure": {"cell": {"a": 5.374, "b": 6.049, "c": 6.731, "alpha": 101.04, "beta": 114.83, "gamma": 106.97}, "sites": [["O", "2i", 0.1044, 0.1596, 0.3952], ["H", "2i", 0.0737, 0.2713, 0.503], ["H", "2i", 0.0994, 0.9739, 0.74], ["H", "2i", 0.1044, 0.6794, 0.2479], ["H", "2i", 0.2246, 0.2583, 0.3363], ["H", "2i", 0.3774, 0.8117, 0.104], ["H", "2i", 0.4138, 0.3113, 0.1152], ["F", "2i", 0.03, 0.5964, 0.3351], ["F", "2i", 0.1966, 0.8152, 0.1173], ["F", "2i", 0.3849, 0.1792, 0.9118], ["F", "2i", 0.4288, 0.4046, 0.2618]], "relaxed_in": "r²SCAN+rVV10", "starting_structure": "a calculated one from the Materials Project"}, "ground_state": {"method": "r²SCAN+rVV10", "program": "dft", "energy_above_hull_meV_per_atom": 0, "magnetic_order": "none"}, "notes_on_the_results": {"notes": ["Without the coupling, neither edge is a threefold level that lies clear of the other bands, so no split-off energy is given."]}, "run_times": {"this_property": ["r²SCAN single point (22 atoms, 64 k-points): 9 s on 4 vCPUs (AMD EPYC).", "r²SCAN single point (22 atoms, 240 k-points): 10 s on 16 vCPUs (AMD EPYC).", "r²SCAN single point with band energies, 2 runs (22 atoms, 64 k-points): 5 s (bands at 22 k-points) and 8 s (bands at 149 k-points) on 16 vCPUs (AMD EPYC).", "r²SCAN+SOC single point with band energies (22 atoms, 64 k-points, with a search for the band edges over many further k-points): 12 s on 16 vCPUs (AMD EPYC).", "Together these used 9.9 vCPU-minutes."]}}